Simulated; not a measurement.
{"formula": "NbMnRuSn", "space_group": "F-43m", "property": "magnetocrystalline anisotropy and orbital moments", "method": {"name": "r²SCAN with spin–orbit coupling, in the projected form, by second variation, summed by tetrahedra", "program": "dft", "known_error": "On 20 ferromagnetic metals in our tests, given their measured structures and orders, it had the measured easy direction for 16 and the anisotropy constant within a factor of two for 10, but another order can reverse its sign. r²SCAN has no unique form for spins that can tilt. On 60 random magnets with small cells, in the DFT code but with smearing, older PAW data and coarser k-meshes, the spin–orbit part in its multicollinear form, which we trust less, differed from the projected form's by a median of 21%, and had the other sign for 6. In the projected form, second variation came within 10% of self-consistent runs for 56 of the 58 of those that had both."}, "notes": ["The anisotropy is for 0 K, and includes the dipolar energy. We haven't tested the orbital moments against measurements.", "The remaining notes are on the crystal's structure and ground state.", "r²SCAN can give a metal moments that are too large, or that the real one lacks, and can choose the wrong order."], "caution": "The crystal's structure or ground state is in some doubt; see the notes after the results.", "structure": {"cell": {"a": 6.374}, "sites": [["Nb", "4a", 0, 0, 0], ["Mn", "4c", 0.25, 0.25, 0.25], ["Ru", "4d", 0.75, 0.75, 0.75], ["Sn", "4b", 0.5, 0.5, 0.5]], "relaxed_in": "r²SCAN", "starting_structure": "a calculated one from the Open Quantum Materials Database"}, "values": {"anisotropy_constant_MJ_per_m3": -0.9, "anisotropy_energy_meV_per_magnetic_atom": -0.36, "easy_plane_at_right_angles_to": "c", "direction_is_clear_of_the_k_point_error": true, "orbital_moments_μB": {"spins along c": {"Mn": 0.024, "Ru": 0.009}, "spins along a": {"Mn": 0.026, "Ru": -0.001}}}, "ground_state": {"method": "r²SCAN", "program": "dft", "energy_above_hull_meV_per_atom": 83, "magnetic_order": "antiferromagnetic"}, "notes_on_the_results": {"notes": ["In the calculated order, spins are opposed in 2/3 of the Mn–Mn pairs at 4.51 Å and in none at 6.37 Å. The real crystal's pattern can be another.", "Spin–orbit coupling is added to the collinear state by second variation. In r²SCAN the spin moments within atomic spheres are Mn ±3.47, Ru ±0.19 μB.", "The spins lie in the plane at right angles to c. Along c they cost 0.364 meV per magnetic atom more, so K = −0.90 MJ/m³, to within about 0.04 from the k-points and how they are summed. The order has less symmetry than the crystal, and this is for the domain whose spins are reversed by the shortest step along [011] and kept by that along [110].", "In meV per magnetic atom, the energy along a less that along c is made of −0.312 from spin–orbit coupling in second variation with smearing, −0.014 from removing the smearing and −0.038 from the dipolar fields between the atoms (without a sample's shape). Half the change in each element's spin–orbit energy is Nb −0.010, Mn +0.003, Ru −0.344, Sn +0.038. That splits what two elements cause together equally between them, and would add up to the first part if second order were exact.", "Orbital moments are means over a site's atoms, projected on orthogonalised (Löwdin) atomic orbitals, in second variation, and positive where parallel to the atom's spin.", "The dipolar part is summed over the spin density of the run without spin–orbit coupling. It leaves out each atom's field on itself, taking an atom to be all the points that lie nearest to it. With touching spheres as the atoms, it would be −0.037 meV per magnetic atom, in place of −0.038.", "In its projected form, r²SCAN sees the spin density only along the direction that is being tested, so a tilt of the spins away from that direction has no exchange field.", "The finest k-mesh has 2,048 points. The directions' energies are summed on it by tetrahedra, which have no smearing but converge more slowly with the k-mesh. The density, the spin and orbital moments and the elements' shares have a Gaussian smearing of 0.1 eV. The PAW data and the cutoff, of 528 eV, are the defaults of the DFT code.", "The remaining notes are on the crystal's structure and ground state.", "In its magnetic order, a distortion strains the crystal by up to 0.4%, which is averaged out in the structure that is given."]}, "run_times": {"this_property": ["r²SCAN single point (8 atoms, 256 k-points, spin-polarised): 18 s on 4 vCPUs (Intel Xeon).", "NumPy and SciPy, dipolar sum over the spin density: 4 s on 4 vCPUs (Intel Xeon).", "r²SCAN single point with force-theorem magnetic anisotropy, continued from the converged state (8 atoms, 256 k-points, 2,048-point k-mesh for the non-self-consistent bands, spin-polarised): 3.4 min on 4 vCPUs (Intel Xeon).", "Together these used 15 vCPU-minutes."]}}